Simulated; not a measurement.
{"formula": "V5MoRu2", "space_group": "I4/mmm", "property": "electric field gradients and quadrupole couplings", "method": {"name": "r²SCAN", "program": "dft", "known_error": "In our tests on 74 crystals, 83 quadrupole couplings of various elements lay typically 10% from the measured ones, and within 25% four times in five, though small ones can be far off."}, "notes": ["The gradients are for atoms at rest. Vzz is the tensor's principal value of largest size. A coupling is the size of eQVzz/h, for the isotope's tabulated quadrupole moment Q (Stone, IAEA, INDC(NDS)-0833, 2021). A site's number counts its element's sites in the structure's order."], "caution": "Some of these results are doubtful; see the notes after them.", "structure": {"cell": {"a": 6.005, "c": 5.975}, "sites": [["V", "2a", 0, 0, 0], ["V", "8f", 0.25, 0.25, 0.25], ["Mo", "2b", 0, 0, 0.5], ["Ru", "4c", 0, 0.5, 0]], "relaxed_in": "r²SCAN", "starting_structure": "a calculated one from the Alexandria database"}, "values": {"sites": {"V1": {"Vzz_1e21_V_per_m2": -2.3, "asymmetry": 0.0, "Vzz_axis": "along c", "isotope": "51V", "quadrupole_coupling_size_MHz": 2.9, "highest_NQR_line_MHz": 0.621}, "V2": {"Vzz_1e21_V_per_m2": 0.65, "asymmetry": 0.62, "Vzz_axis": "at right angles to c", "isotope": "51V", "quadrupole_coupling_size_MHz": 0.823, "highest_NQR_line_MHz": 0.169}, "Mo": {"Vzz_1e21_V_per_m2": -5.28, "asymmetry": 0.0, "isotope": "95Mo", "quadrupole_coupling_size_MHz": 2.81, "highest_NQR_line_MHz": 0.843}, "Ru": {"Vzz_1e21_V_per_m2": 6.08, "asymmetry": 0.02, "isotope": "101Ru", "quadrupole_coupling_size_MHz": 67.7, "highest_NQR_line_MHz": 20.3}}}, "ground_state": {"method": "r²SCAN", "program": "dft", "energy_above_hull_meV_per_atom": 5, "magnetic_order": "none"}, "notes_on_the_results": {"notes": ["By Löwdin's projections, V1's d orbitals hold 4.01 electrons, and dxy + dx²−y² − (dxz + dyz)/2 − dz² is −0.03, with z along the axis of Vzz; V2's d orbitals hold 3.89 electrons, and dxy + dx²−y² − (dxz + dyz)/2 − dz² is +0.21, with z along the axis of Vzz. These counts move charge from anions to cations, so they compare only between sites with like neighbours, and to about 0.03 electron. A positive imbalance makes Vzz more positive, but uneven p orbitals, which aren't counted, often outweigh it.", "At Mo and Ru, a coarser mesh of k-points may change the gradient by up to a quarter, or by 0.04 × 10²¹ V/m² where it is small."]}, "run_times": {"this_property": ["r²SCAN single point with electric field gradients (8 atoms, 16×16×16 k-mesh): 14 s on 16 vCPUs (AMD EPYC).", "r²SCAN single point with electric field gradients (8 atoms, 12×12×12 k-mesh): 22 s on 4 vCPUs (AMD EPYC).", "r²SCAN single point (8 atoms, 768 k-points): 22 s on 4 vCPUs (AMD EPYC).", "Together these used 6.7 vCPU-minutes."]}}